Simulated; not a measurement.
{"formula": "V1.5Ti0.5O3", "space_group": "C2/c", "property": "random alloy", "of": {"alloy": "(V1-xTix)2O3", "x": 0.25}, "method": {"name": "r²SCAN+U (U = 1 eV on V and 1.4 eV on Ti) on a special quasirandom cell of 60 atoms, at 0 K and without the entropy of mixing; the gap is HSE06's without spin–orbit coupling, from that cell's highest filled level to its lowest empty one", "program": "The DFT code, and icet 4.0 for the arrangement", "known_error": "In our tests on seven magnetic oxides of Ti or V, HSE06's gap was 0.9 to 2.2 eV wider than the measured one."}, "notes": ["Those differ slightly, which adds to the error of any difference between the runs, and can by itself fail a check.", "The gap is that of one small arrangement, whose outermost levels may lie on a few atoms, so it can differ in a larger cell.", "HSE06 can hold up the moments of an open d shell, and open a false gap in a compound that is really a metal, or make a real gap far too wide.", "r²SCAN+U can choose the wrong magnetic order for an end member, or give one to a crystal that really has none.", "The distances are means over each shared site's 6 nearest atoms.", "The formation energy is relative to V's fitted energy, Ti's fitted energy and O₂'s fitted energy."], "caution": "Some of these results are doubtful; see the notes after them.", "values": {"band_gap_eV": 1.12, "mixing_energy_meV_per_atom": -27.0, "interaction_parameter_eV_per_shared_site": -0.36, "formation_energy_eV_per_atom": -2.702, "net_spin_moment_μB_per_atom": 0.0, "mean_sizes_of_spin_moments_in_atomic_spheres_μB": {"V": 1.64}, "density_g_per_cm3": 4.8, "volume_Å3_per_atom": 10.27, "volume_above_vegards_law_percent": -0.3, "mean_nearest_neighbour_distances_Å": {"V–O": 2.05, "Ti–O": 2.0}}, "structure": {"cell": {"a": 8.689, "b": 5.073, "c": 5.501, "beta": 122.07}, "sites": [[{"V": 0.75, "Ti": 0.25}, "8f", 0.0981, 0.2492, 0.0457], ["O", "4e", 0, 0.0641, 0.25], ["O", "8f", 0.1538, 0.4017, 0.7499]], "relaxed_in": "r²SCAN+U", "starting_structure": "one between the relaxed V2O3 and Ti2O3, both begun in the structure of V2O3, which is a measured one from the Crystallography Open Database"}, "ground_state": {"method": "r²SCAN+U", "program": "dft", "energy_above_hull_meV_per_atom": 9}, "notes_on_the_results": {"notes": ["Among measured and predicted phases the hull is of V2O3 (C2/c) and TiVO3 (R-3), and lies 36 meV per atom below the end members in this structure, from which the mixing energy is taken.", "The cell's spins were started in the antiferromagnetic order that was found for V2O3, with its ions' orbitals filled as in the end members. No other start was tried, so a lower state may exist, and a real alloy's spins may be disordered. The mixing energy is taken from each end member's own lowest state, which for Ti2O3 is antiferromagnetic.", "A U can give moments to a compound with one d electron that really has none, as it does the metal SrVO₃, and VO₂, whose ions really pair. An end member here has similarly small moments, so the alloy's values may share that doubt.", "The structure is the supercell's average, in V2O3's symmetry, and the atoms lie up to 0.13 Å from its sites. A learned potential took the relaxation's first steps, and DFT finished it.", "Another structure of this formula, one from our own calculations in space group R3, lies 7 meV per atom below the crystal. That structure has a formation energy of −2.709 eV per atom and 10.3 Å³ per atom, and is listed with 10 atoms in its primitive cell. On its own mesh of k-points, that structure's gap is 0.6 eV in r²SCAN+U (a full calculation may find another magnetic order, and a gap that differs by about 1 eV)."]}, "run_times": {"this_property": ["r²SCAN+U single point, 18 runs: from 5 s (10 atoms, 320 k-points, light settings) to 43 s (20 atoms, 48 k-points, spin-polarised) on 4 vCPUs, summing to 4.6 min.", "r²SCAN+U single point, 114 runs: from 6 s (20 atoms, 200 k-points, spin-polarised, light settings) to 5.0 min (60 atoms, 64 k-points, spin-polarised) on 16 vCPUs, summing to 54 min.", "r²SCAN+U search for the lowest filling of the orbitals, 6 runs (spin-polarised, light settings): from 11 s (20 atoms, 18 k-points) to 3.0 min (20 atoms, 12 k-points) on 4 vCPUs, summing to 7.3 min.", "r²SCAN+U relaxation (10 atoms, 432 k-points, spin-polarised, 5 steps): 16 s on 4 vCPUs (Intel Xeon 6975P-C).", "r²SCAN+U relaxation, 23 runs: from 18 s (20 atoms, 90 k-points, spin-polarised, 10 steps) to 7.9 min (60 atoms, 36 k-points, spin-polarised, 7 steps) on 16 vCPUs (AMD EPYC), summing to 34 min.", "r²SCAN+U single point with band energies, 10 runs (spin-polarised): from 7 s (20 atoms, 200 k-points, bands at 8 k-points) to 12 min (60 atoms, 64 k-points, bands at 157 k-points) on 16 vCPUs (AMD EPYC), summing to 24 min.", "The learned potential PET-MAD, first guess at the structure, which DFT may not use (20 atoms): 13 s on 4 vCPUs (AMD EPYC).", "r²SCAN+U single point, 4 runs (20 atoms, 90 k-points, spin-polarised, light settings): 58 s to 3.8 min each on 16 vCPUs (AMD EPYC), summing to 7.1 min.", "The learned potential PET-OMat, relaxations of the shaken end members, with the choice of their supercell (60 atoms): 28 s on 4 vCPUs (Intel Xeon).", "icet and the learned potential PET-OMat, search for a special quasirandom structure, and its relaxation to start DFT from (60 atoms): 26 s on 4 vCPUs (Intel Xeon).", "r²SCAN+U relaxation, unconverged, 2 runs (60 atoms, 36 k-points, spin-polarised, 6 steps): 5.9 to 11 min each on 16 vCPUs (AMD EPYC).", "HSE06 single point with band energies (60 atoms, 12 k-points, bands at 3 k-points, spin-polarised): 4.2 min on 32 vCPUs (AMD EPYC).", "Together these used 39 vCPU-hours.", "Its runs, timed or not, include those on its pure end members."]}}